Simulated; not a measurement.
{"formula": "KLi2YI6", "space_group": "R3", "property": "relaxed structure and formation energy", "method": {"name": "r²SCAN+rVV10", "program": "our DFT code"}, "notes": ["A learned potential took the relaxation's first steps, and DFT finished it. No distortion of lower symmetry was looked for, except any that an order of spins or orbitals brings, so the crystal may be unstable against one.", "The values with spin–orbit coupling rest on a further run, with no atom moved. All the others leave it out. In our tests on six compounds, our DFT code and VASP differed by 0.01 eV per atom on average in the coupling's effect on the formation energy.", "The hull is built from a list of measured and predicted phases of these elements, in the same method. Most of those were relaxed by a learned potential and then loosely by DFT, which in a few left the potential's cell as it was.", "In our tests the cohesive energies of 22 transition metals missed by 0.4 eV per atom on average, and a compound carries its elements' errors in proportion.", "A label such as Li1 counts that element's sites, in the structure's order.", "The formation energy is relative to bcc K, bcc Li, hcp Y (ferromagnetic in r²SCAN+rVV10, unlike the real metal; the moments lower that metal by about 40 meV per Y atom) and solid I₂.", "Our list of phases has no other structure of this formula, so none was compared.", "The gap of a halide in r²SCAN+rVV10 is typically 25 to 35% too narrow, by our tests.", "With spin–orbit coupling a gap in r²SCAN+rVV10 is usually too narrow, so it needn't be nearer the real one than the gap without."], "structure": {"cell": {"a": 7.743, "c": 21.259}, "sites": [["K", "3a", 0, 0, 0], ["Li", "3a", 0, 0, 0.193], ["Li", "3a", 0, 0, 0.7002], ["Y", "3a", 0, 0, 0.5145], ["I", "9b", 0.0041, 0.3283, 0.7768], ["I", "9b", 0.0655, 0.7278, 0.2715]], "relaxed_in": "r²SCAN+rVV10", "before_relaxation": {"source": "a calculated one from the Alexandria database", "space_group": "R3", "cell": {"a": 7.869, "c": 21.633}, "sites": [["K", "3a", 0, 0, 0], ["Li", "3a", 0, 0, 0.1963], ["Li", "3a", 0, 0, 0.7028], ["Y", "3a", 0, 0, 0.5156], ["I", "9b", 0.0017, 0.3288, 0.7792], ["I", "9b", 0.072, 0.7311, 0.2725]]}}, "values": {"formation_energy_eV_per_atom": -1.505, "energy_above_hull_meV_per_atom": 34, "cohesive_energy_eV_per_atom": 3.23, "band_gap_eV": 3.71, "gap_is_direct": false, "least_direct_gap_eV": 3.77, "density_g_per_cm3": 4.08, "volume_Å3_per_atom": 36.79, "magnetic_order": "none", "formation_energy_with_spin_orbit_eV_per_atom": -1.488, "band_gap_with_spin_orbit_eV": 3.39, "least_direct_gap_with_spin_orbit_eV": 3.45, "dimensions_of_bonding": 3, "is_polar": true, "nearest_neighbours_Å": {"Li–I": 2.92, "Y–I": 3.03, "K–I": 3.34}, "neighbours": {"K": "6 I (3 at 3.34 and 3 at 3.49 Å) [KI₆ octahedron, angles 80 to 106°]", "Li1": "6 I (3 at 2.92 and 3 at 3.13 Å) [LiI₆ octahedron, angles 84 to 95°]", "Li2": "6 I (3 at 3.01 and 3 at 3.10 Å) [LiI₆ octahedron, angles 82 to 98°]", "Y": "6 I at 3.03 Å [YI₆ octahedron, angles 84 to 97°]", "I1": "2 Li at 3.01 and 3.13 Å, 1 Y at 3.03 Å and 1 K at 3.49 Å", "I2": "2 Li at 2.92 and 3.10 Å, 1 Y at 3.03 Å and 1 K at 3.34 Å"}, "shortest_distances_of_other_pairs_Å": {"Li–Y": 3.95}, "lowest_mixture_of_other_formulas": [{"formula": "LiI", "space_group": "Fm-3m", "share_of_atoms": 0.4, "formation_energy_eV_per_atom": -1.365, "structure_is_from": "the Materials Project"}, {"formula": "K2YI5", "space_group": "Pnma", "share_of_atoms": 0.4, "formation_energy_eV_per_atom": -1.67, "structure_is_by_analogy": true}, {"formula": "YI3", "space_group": "R-3", "share_of_atoms": 0.2, "formation_energy_eV_per_atom": -1.624, "structure_is_from": "the Materials Project"}], "energy_above_that_mixture_meV_per_atom": 34}, "notes_on_the_results": {"notes": ["Through its 6 I, Li1 shares edges with 3 Y, and corners with 6 Li (Li–I–Li 132 to 149°). Through its 6 I, Li2 shares a face with 1 Y, and corners with 6 Li (Li–I–Li 132 to 149°) and 3 Y. Through its 6 I, Y shares a face with 1 Li, edges with 3 Li, and corners with 3 Li. That count leaves out K.", "No moments survive from a start with parallel spins.", "The band gap is indirect, from Γ to the zone-boundary point k = (0.5, 0, 0.5). The least direct gap lies at Γ. Here k is in the reciprocal axes of the conventional cell."], "on_the_method": {"known_error": "On compounds with a large volume per atom in our tests, it missed measured formation enthalpies by 0.06 eV per atom and volumes by 1.7% on average. Its competing phases and elements may have used any of our builds. Put on one zero, their energies agreed within 0.13 meV per atom in nine of ten, but about one magnetic run in fifty ended in another state."}}, "run_times": {"relaxation_and_ground_state": ["The learned potential PET-MAD, first guess at the structure, which DFT may not use (10 atoms): 13 s on 4 vCPUs (Intel Xeon).", "Our DFT code, r²SCAN+rVV10 single point, 2 runs (10 atoms): 11 s (16 k-points) and 23 s (3×3×3 k-mesh, spin-polarised) on 4 vCPUs (Intel Xeon).", "Our DFT code, r²SCAN+rVV10 relaxation (10 atoms, 3×3×3 k-mesh, 6 steps): 32 s on 4 vCPUs (Intel Xeon).", "Our DFT code, r²SCAN+rVV10 relaxation (10 atoms, 100 k-points, 2 steps): 8 s on 16 vCPUs (Intel Xeon).", "Our DFT code, r²SCAN+rVV10 single point with band energies, 2 runs (10 atoms, 3×3×3 k-mesh): 5 s (bands at 41 k-points) and 12 s (bands at 53 k-points) on 16 vCPUs.", "Our DFT code, r²SCAN+rVV10 single point with band energies (10 atoms, 3×3×3 k-mesh, bands at 21 k-points): 24 s on 4 vCPUs (Intel Xeon).", "Our DFT code, r²SCAN+rVV10+SOC single point with band energies, 2 runs (10 atoms, 16 k-points): 15 s (with a search for the band edges over many further k-points) and 22 s (bands at 10 k-points) on 16 vCPUs (Intel Xeon).", "Together these used 23 vCPU-minutes."]}}